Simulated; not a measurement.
{"formula": "MgFe2AsO4", "space_group": "C2/c", "property": "magnetic moments under pressure", "method": {"name": "r²SCAN+U (U = 2.5 eV on Fe), from cells of slightly less and more volume with the shape and atoms relaxed, at 0 K", "program": "dft", "known_error": "In our tests of r²SCAN on three strongly magnetic metals, the net moment's fall with pressure was within 12% of the measured one in two of them, but three times too small in YFe₂, and in 29 crystals whose d ln m/d ln V was 1 or more, another meta-GGA found no magnetic order in half, and typically differed by a factor of two in the rest."}, "notes": ["The remaining notes are on the crystal's structure and ground state.", "r²SCAN+U can choose the wrong magnetic order, or give one to a crystal that really has none."], "caution": "Some of these results are doubtful; see the notes after them.", "structure": {"cell": {"a": 8.174, "b": 8.754, "c": 6.127, "beta": 124.99}, "sites": [["Mg", "4c", 0.25, 0.25, 0], ["Fe", "4a", 0, 0, 0], ["Fe", "4d", 0.25, 0.25, 0.5], ["As", "4b", 0, 0.5, 0], ["O", "8f", 0.0179, 0.256, 0.5242], ["O", "8f", 0.2069, -0.0116, 0.3905]], "relaxed_in": "r²SCAN+U (U = 2.5 eV on Fe)", "starting_structure": "a calculated one from the Alexandria database"}, "values": {"log_moment_slope_with_log_volume": 0.08, "hydrostatic_bulk_modulus_GPa": 123}, "ground_state": {"method": "r²SCAN+U", "program": "dft", "energy_above_hull_meV_per_atom": 409, "magnetic_order": "antiferromagnetic"}, "notes_on_the_results": {"notes": ["With 2% less and more volume (steps of 0.02 in ln V), and the shape and atoms relaxed, in the same magnetic order, the pressure changes by +2.58 and −2.33 GPa, which is a bulk modulus of 123 GPa. Each 1% of volume changes a by 0.04%, b by 0.37% and c by 0.44%, and the angles too.", "The integral of the spin density's size, which is 0.97 μB per atom, changes by −0.15% when squeezed and by +0.15% when stretched, so d ln m/d ln V is 0.08.", "A small strain leads to a lower energy, so the structure may be unstable, and these results are for it with its symmetry kept.", "The remaining notes are on the crystal's structure and ground state.", "The crystal comes out as a metal with its U, which suits insulators: a U favours moments, and an order of charges or orbitals that would open a gap can be missed."]}, "run_times": {"this_property": ["r²SCAN+U relaxation in a fixed cell, 9 runs (16 atoms, 252 k-points, spin-polarised): from 45 s (2 steps) to 1.8 min (4 steps) on 16 vCPUs (AMD EPYC), summing to 11 min."]}}